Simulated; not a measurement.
{"formula": "Cu2In2TeS3", "space_group": "C2", "property": "point defect", "of": {"defect": "Te vacancy"}, "method": {"name": "r²SCAN supercell at one k-point, searched from several starting structures in PBEsol, corrected for its size, and set against HSE06's band edges", "program": "VASP 6.6.1, with our DFT code for the band edges and the permittivity, and pydefect 0.10.1 for the correction", "known_error": "Seven anion vacancies' levels were 0.6 eV from measured ones on average; formation energies were 0.5 eV off for Schottky and Frenkel pairs, nearly all in halides, and a like calculation of neutral oxygen vacancies was 0.8 eV off."}, "notes": ["Charges from +2 to −2 were calculated, in a supercell of 48 atoms whose images lie 10.7 Å apart. There, at one mean-value k-point, away from Γ, VASP relaxed 13 defect structures with PBEsol, and then, with r²SCAN, the best at each charge that the defect held. A relaxation stops, often at its first step in the second functional, once it is predicted to gain under 4 meV more in the first or 8 meV in the second, and that gain is counted. One that runs out of steps may have up to 50 meV left. The size correction (after Kumagai and Oba) uses a static permittivity of 11.4 to 12.5 by axis, from our DFT code's perturbation theory with r²SCAN. That functional gives this crystal a direct gap of only 0.34 eV, so the permittivity is a rough one, from a coarse k-mesh that avoids the points of high symmetry.", "The remaining notes are on the crystal's structure and ground state.", "r²SCAN puts Cu's and Ag's filled d levels too high, so such a compound's gap is typically 0.6 to 1.1 eV too narrow, and can close."], "caution": "Some of these results are doubtful; see the notes after them.", "values": {"host_band_gap_eV": 1.04, "stable_charges": [2, 0], "transition_levels": [{"charges": "+2/0", "above_valence_band_eV": 0.02, "below_conduction_band_eV": 1.03}], "formation_energy_with_fermi_level_at_valence_band_top_eV": {"+2": 0.98, "+1": 1.85, "0": 1.01, "-1": 2.41, "-2": 3.94}, "formation_energy_with_fermi_level_in_mid_gap_eV": 1.01, "growth_for_these_energies": {"favours_the_defect": "most", "chemical_potentials_from_elements_at_0_K_eV": {"Te": -0.51}, "in_equilibrium_with": ["the phases into which the crystal would decompose, in its place", "elemental Cu", "solid CuInTe₂ from the Materials Project", "solid InTe (structure by analogy)"]}, "opposite_growth": {"chemical_potentials_from_elements_at_0_K_eV": {"Te": 0.0}, "in_equilibrium_with": ["the phases into which the crystal would decompose, in its place", "elemental Te"], "adds_to_formation_energy_eV": 0.51}}, "structure": {"cell": {"a": 12.778, "b": 5.715, "c": 5.678, "beta": 116.22}, "sites": [["Cu", "4c", 0.1382, 0, 0.415], ["In", "4c", 0.1297, 0.4597, 0.8648], ["Te", "2a", 0, 0.7695, 0], ["S", "2b", 0, 0.1974, 0.5], ["S", "4c", 0.2498, 0.7282, 0.7255]], "relaxed_in": "r²SCAN", "starting_structure": "a calculated one from the Open Quantum Materials Database"}, "ground_state": {"method": "r²SCAN", "program": "our DFT code", "energy_above_hull_meV_per_atom": 29, "magnetic_order": "none"}, "notes_on_the_results": {"notes": ["Aligned by the mean electrostatic potential, HSE06's valence-band top lies 0.59 eV below r²SCAN's, and its conduction-band bottom 0.11 eV above r²SCAN's, whose gap is 0.35 eV with the supercell's settings. These values leave out spin–orbit coupling, which narrows the ground state's gap by 0.02 eV. Unless it is said below, a deep level stays put while those edges move, so its depth changes by that edge's shift.", "The level (+2/0) takes more than one electron at once (negative U), and there the charge +1 lies 0.85 eV higher. No negative state was found to be stable in the gap (though the crossing (0/−1) lies only 0.35 eV inside the conduction band).", "At a charge of +2, its 2 nearest Cu (at first 2.59 Å away) move about 0.35 Å outwards, and its 2 nearest In (at first 2.76 Å away) move about 0.75 Å outwards. At a charge of 0, its 2 nearest Cu (at first 2.59 Å away) move about 0.35 Å outwards, and its 2 nearest In (at first 2.76 Å away) move about 0.55 Å inwards.", "These energies put the crystal 29 meV per atom above its competing phases of other formulas, which is within the functional's error, so it is taken as level with them, which narrows the chemical potentials' range or fixes them.", "That near the valence-band top, and at so high a charge, (+2/0) may not lie in the gap at all, given the error of the correction for the cell's size.", "The level (+2/0) lies inside r²SCAN's own valence band, and would leave the gap if it moved with that edge to HSE06's."]}, "run_times": {"this_property": ["Our DFT code, r²SCAN single point (8 atoms, 48 k-points): 7 s on 4 vCPUs (Intel Xeon 6975P-C).", "Our DFT code, HSE06 single point (8 atoms, 75 k-points): 71 s on 16 vCPUs (AMD EPYC).", "Our DFT code, r²SCAN single point with band energies (8 atoms, 5×5×5 k-mesh, bands at 4 k-points): 12 s on 4 vCPUs (AMD EPYC).", "Our DFT code, r²SCAN DFPT permittivity and Born charges with their ground state (8 atoms, 48 k-points): 5.6 min on 4 vCPUs (Intel Xeon 6975P-C).", "Our DFT code, r²SCAN DFPT Γ-point phonons with their ground state (8 atoms, 48 k-points): 58 min on 4 vCPUs (Intel Xeon 6975P-C).", "pydefect, finite-size charge corrections, 14 runs: 2 to 4 s each on 4 vCPUs, summing to 33 s.", "Its runs, timed or not, include those on the perfect crystal, and any on an element, but not those behind its hull of competing phases."]}}